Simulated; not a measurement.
{"formula": "BaSbP", "space_group": "P2_1/m", "property": "electric field gradients and quadrupole couplings", "method": {"name": "r²SCAN+rVV10", "program": "dft", "known_error": "In our tests on 74 crystals, 83 quadrupole couplings of various elements lay typically 10% from the measured ones, and within 25% four times in five, though small ones can be far off."}, "notes": ["The gradients are for atoms at rest. Vzz is the tensor's principal value of largest size. A coupling is the size of eQVzz/h, for the isotope's tabulated quadrupole moment Q (Stone, IAEA, INDC(NDS)-0833, 2021).", "Spin–orbit coupling is left out, which can move the gradients at and beside Sb. In our tests it moved some heavy elements' by next to nothing, and Bi's in Bi₂Se₃ by over half."], "caution": "Some of these results are doubtful; see the notes after them.", "values": {"sites": {"Ba": {"Vzz_1e21_V_per_m2": 2.81, "asymmetry": 0.45, "isotope": "137Ba", "quadrupole_coupling_size_MHz": 16.0, "highest_NQR_line_MHz": 8.28}, "Sb": {"Vzz_1e21_V_per_m2": -38.4, "asymmetry": 0.05, "Vzz_axis": "at 87° to its shortest bond (to Sb)", "isotope": "121Sb", "quadrupole_coupling_size_MHz": 504, "highest_NQR_line_MHz": 151}, "P": {"Vzz_1e21_V_per_m2": 11.3, "asymmetry": 0.24}}}, "structure": {"cell": {"a": 4.502, "b": 4.171, "c": 9.958, "beta": 101.8}, "sites": [["Ba", "2e", 0.0896, 0.25, 0.196], ["Sb", "2e", 0.7136, 0.25, 0.49], ["P", "2e", 0.4766, 0.25, 0.9457]], "relaxed_in": "r²SCAN+rVV10", "starting_structure": "a calculated one, made by putting other elements into a structure from the Materials Project or the Crystallography Open Database and relaxing it with the learned potential PET-OMat"}, "ground_state": {"method": "r²SCAN+rVV10", "program": "dft", "energy_above_hull_meV_per_atom": 37, "magnetic_order": "none"}, "notes_on_the_results": {"notes": ["By Löwdin's projections, Sb's p orbital along the axis of Vzz holds 1.41 electrons, and the two across it 0.98 each on average. These counts move charge from anions to cations, so they compare only between sites with like neighbours, and to about 0.03 electron. In our tests such counts followed large changes of a gradient, but not always those of about 10%.", "At Ba and P, a coarser mesh of k-points may change the gradient by up to a quarter, or by 0.04 × 10²¹ V/m² where it is small."]}, "run_times": {"this_property": ["r²SCAN+rVV10 single point with electric field gradients, 2 runs (6 atoms): 9 s (990 k-points) and 20 s (2,240 k-points) on 16 vCPUs (AMD EPYC).", "r²SCAN+rVV10 single point (6 atoms, 480 k-points): 12 s on 16 vCPUs (AMD EPYC).", "Together these used 11 vCPU-minutes."]}}